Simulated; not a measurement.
{"formula": "Sc4GaBiN", "space_group": "Cmcm", "property": "relaxed structure and formation energy", "method": {"name": "r²SCAN", "program": "our DFT code", "known_error": "On compounds other than oxides and halides in our tests, it missed measured formation enthalpies by 0.06 eV per atom and volumes by 1.6% on average. Its competing phases and elements may have used any of our builds. Put on one zero, their energies agreed within 0.13 meV per atom in nine of ten, but about one magnetic run in fifty ended in another state."}, "notes": ["The values with spin–orbit coupling rest on a further run, with no atom moved and the spins started along c. All the others leave it out. In our tests on six compounds, our DFT code and VASP differed by 0.01 eV per atom on average in the coupling's effect on the formation energy.", "The hull is built from a list of measured and predicted phases of these elements, in the same method. Most of those were relaxed by a learned potential and then loosely by DFT, which in a few left the potential's cell as it was.", "In our tests the cohesive energies of 22 transition metals missed by 0.4 eV per atom on average, and a compound carries its elements' errors in proportion.", "Without spin–orbit coupling, which lowers free atoms of Tl, Pb, Bi and Po, the cohesive energy is too high.", "The states at the Fermi level are averaged over about 0.1 eV.", "A label such as Sc1 counts that element's sites, in the structure's order.", "Our list of phases has no other structure of this formula, so none was compared."], "caution": "Some of these results are doubtful; see the notes after them.", "values": {"formation_energy_eV_per_atom": -1.07, "energy_above_hull_meV_per_atom": 93, "cohesive_energy_eV_per_atom": 4.79, "band_gap_eV": 0.0, "states_at_fermi_level_per_eV_per_atom": 0.55, "unenhanced_sommerfeld_coefficient_mJ_per_K2_per_mol_of_atoms": 1.3, "density_g_per_cm3": 5.63, "volume_Å3_per_atom": 19.9, "magnetic_order": "ferromagnetic", "kind_of_order_is_decided_in_this_method": true, "net_moment_μB_per_formula_unit": 0.79, "formation_energy_with_spin_orbit_eV_per_atom": -1.057, "band_gap_with_spin_orbit_eV": 0.0, "states_at_fermi_level_with_spin_orbit_per_eV_per_atom": 0.56, "dimensions_of_bonding": 3, "is_polar": false, "nearest_neighbours_Å": {"Sc–N": 2.17, "Sc–Bi": 2.96, "Sc–Ga": 2.96}, "neighbours": {"Sc1": "1 N at 2.33 Å, 3 Ga (1 at 2.96 and 2 at 3.09 Å), 2 Bi at 3.07 Å and 4 Sc at 3.23 Å", "Sc2": "1 N at 2.29 Å, 3 Bi (1 at 2.96 and 2 at 3.07 Å), 2 Ga at 3.07 Å and 4 Sc at 3.11 Å", "Sc3": "2 N at 2.17 Å (180° apart), 2 Ga at 2.97 Å, 8 Sc (4 at 3.07, 2 at 3.11 and 2 at 3.23 Å) and 2 Bi at 3.09 Å", "Ga": "9 Sc at 2.96 to 3.09 Å", "Bi": "9 Sc (1 at 2.96, 4 at 3.07 and 4 at 3.09 Å)", "N": "6 Sc (4 at 2.17, 1 at 2.29 and 1 at 2.33 Å) [NSc₆ octahedron]"}, "lowest_mixture_of_other_formulas": [{"formula": "Sc3GaN", "space_group": "Pm-3m", "share_of_atoms": 0.714, "formation_energy_eV_per_atom": -1.288, "structure_is_by_analogy": true}, {"formula": "ScBi", "space_group": "P6_3/mmc", "share_of_atoms": 0.286, "formation_energy_eV_per_atom": -0.85, "structure_is_from": "our own calculations"}], "energy_above_that_mixture_meV_per_atom": 93}, "structure": {"cell": {"a": 6.133, "b": 14.78, "c": 6.146}, "sites": [["Sc", "4c", 0, 0.088, 0.25], ["Sc", "4c", 0, 0.4004, 0.25], ["Sc", "8d", 0.25, 0.25, 0], ["Ga", "4c", 0, 0.8876, 0.25], ["Bi", "4c", 0, 0.6009, 0.25], ["N", "4c", 0, 0.2455, 0.25]], "relaxed_in": "r²SCAN", "before_relaxation": {"source": "a calculated one from the Alexandria database", "space_group": "Cmcm", "cell": {"a": 6.171, "b": 14.827, "c": 6.185}, "sites": [["Sc", "4c", 0, 0.0895, 0.25], ["Sc", "4c", 0, 0.3993, 0.25], ["Sc", "8d", 0.25, 0.25, 0], ["Ga", "4c", 0, 0.8878, 0.25], ["Bi", "4c", 0, 0.6, 0.25], ["N", "4c", 0, 0.246, 0.25]]}}, "notes_on_the_results": {"notes": ["DFT reaches this structure both by itself and after a learned potential has taken the relaxation's first steps. No distortion of lower symmetry was looked for, except any that an order of spins or orbitals brings, so the crystal may be unstable against one.", "The formation energy is relative to hcp Sc (ferromagnetic in r²SCAN, unlike the real metal; the moments lower that metal by about 40 meV per Sc atom), α-Ga, rhombohedral Bi and N₂ molecules.", "DFT often gives a metal weak moments that the real one lacks, so this one's may not be real."]}, "run_times": {"relaxation_and_ground_state": ["The learned potential PET-MAD, first guess at the structure, which DFT may not use (14 atoms): 11 s on 4 vCPUs (AMD EPYC).", "Our DFT code, r²SCAN single point, 5 runs (14 atoms): from 12 s (120 k-points, light settings) to 65 s (120 k-points, spin-polarised, light settings) on 4 vCPUs (Intel Xeon), summing to 2.3 min.", "Our DFT code, r²SCAN single point, 11 runs: from 11 s (14 atoms, 144 k-points, spin-polarised, light settings) to 1.9 min (28 atoms, 72 k-points, spin-polarised, light settings) on 16 vCPUs, summing to 7.8 min.", "Our DFT code, r²SCAN relaxation, 3 runs (14 atoms): from 20 s (75 k-points, spin-polarised, 4 steps) to 53 s (144 k-points, spin-polarised, 6 steps) on 16 vCPUs (Intel Xeon), summing to 94 s.", "Our DFT code, r²SCAN single point with band energies (14 atoms, 320 k-points, bands at 166 k-points, spin-polarised): 65 s on 16 vCPUs (Intel Xeon).", "Our DFT code, r²SCAN single point with density of states (14 atoms, 72 k-points, 576-point k-mesh for the density of states, spin-polarised): 28 s on 16 vCPUs (Intel Xeon).", "Our DFT code, r²SCAN+SOC single point with density of states (14 atoms, 72 k-points, 576-point k-mesh for the density of states): 2.7 min on 16 vCPUs (Intel Xeon).", "Together these used 3.8 vCPU-hours."]}}